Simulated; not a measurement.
{"formula": "PbLu2Se4", "space_group": "Pnma", "property": "effective masses", "method": {"name": "r²SCAN+rVV10 without spin–orbit coupling or phonons, as the bare bands' conductivity masses, averaged over each edge's carriers at 300 K", "program": "The DFT code and BoltzTraP2 26.3.1", "known_error": "Without spin–orbit coupling, masses in compounds of Tl, Pb, Bi, Po or At can be far off, and in our tests on two lead chalcogenides were about four times the measured ones or more."}, "notes": ["A carrier's mass is the harmonic mean over directions.", "The distance to the next band is the least at one k-point, among the states within 0.1 eV of the edge.", "Spin–orbit coupling on its heavy atoms can change the masses markedly.", "Coordinates of k are in the reciprocal axes of the conventional cell.", "The remaining notes are on the crystal's structure and ground state.", "Without spin–orbit coupling, the gap in r²SCAN+rVV10 of a compound of Pb, Bi or Po can be far wider than the real one, as it is in PbTe and Bi₂Te₃.", "With spin–orbit coupling a gap in r²SCAN+rVV10 is usually too narrow, so it needn't be nearer the real one than the gap without."], "caution": "The crystal's structure or ground state is in some doubt; see the notes after the results.", "structure": {"cell": {"a": 12.559, "b": 4.02, "c": 14.563}, "sites": [["Pb", "4c", 0.2536, 0.25, 0.1733], ["Lu", "4c", 0.057, 0.25, 0.3856], ["Lu", "4c", 0.0874, 0.25, 0.9081], ["Se", "4c", 0.0923, 0.25, 0.5729], ["Se", "4c", 0.2979, 0.25, 0.8356], ["Se", "4c", 0.3748, 0.25, 0.5366], ["Se", "4c", 0.4597, 0.25, 0.284]], "relaxed_in": "r²SCAN+rVV10", "starting_structure": "a calculated one from the Materials Project"}, "values": {"electron_mass_mₑ": 0.8, "electron_masses_by_direction_mₑ": {"along a": 0.7, "along b": 0.71, "along c": 1.1}, "electron_density_of_states_mass_mₑ": 1.1, "effective_density_of_conduction_states_at_300_K_per_cm3": 3e+19, "conduction_bottom_at": "near k = (0, 0.49, 0)", "distance_to_the_next_conduction_band_eV": 0.0, "hole_mass_mₑ": 0.92, "hole_masses_by_direction_mₑ": {"along c": 0.55, "along a": 1.3, "along b": 1.5}, "hole_density_of_states_mass_mₑ": 0.98, "effective_density_of_valence_states_at_300_K_per_cm3": 2.4e+19, "valence_top_at": "Γ", "distance_to_the_next_valence_band_eV": 0.03}, "ground_state": {"method": "r²SCAN+rVV10", "program": "dft", "energy_above_hull_meV_per_atom": 4, "magnetic_order": "none"}, "notes_on_the_results": {"notes": ["The remaining notes are on the crystal's structure and ground state.", "The ground state's band edges weren't searched for again with spin–orbit coupling, so its gap with that may be too wide."]}, "run_times": {"this_property": ["r²SCAN+rVV10 single point with band energies, 6 runs (28 atoms, 12 k-points): from 42 s (bands at 24 k-points) to 7.5 min (bands at 320 k-points) on 16 vCPUs (Intel Xeon), summing to 17 min.", "BoltzTraP2, band interpolation and Boltzmann transport (28 atoms, 12 bands, 460 irreducible k-points): 7 s on 4 vCPUs (Intel Xeon).", "Together these used 4.6 vCPU-hours."]}}